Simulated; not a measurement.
{"formula": "Ag8In2Sn", "space_group": "C2/m", "property": "relaxed structure and formation energy", "method": {"name": "r²SCAN", "program": "dft", "known_error": "On alloys and other crystals with few anions or none in our tests, it missed measured formation enthalpies by 0.05 eV per atom and volumes by 1.5% on average. Its competing phases and elements may have used any of our builds. Put on one zero, their energies agreed within 0.13 meV per atom in nine of ten, but about one magnetic run in fifty ended in another state."}, "notes": ["A learned potential took the relaxation's first steps, and DFT finished it. No distortion of lower symmetry was looked for, except any that an order of spins or orbitals brings, so the crystal may be unstable against one.", "The values with spin–orbit coupling rest on a further run, with no atom moved. All the others leave it out.", "The hull is built from a list of measured and predicted phases of these elements, in the same method. Most of those were relaxed by a learned potential and then loosely by DFT, which in a few left the potential's cell as it was.", "In our tests the cohesive energies of 22 transition metals missed by 0.4 eV per atom on average, and a compound carries its elements' errors in proportion.", "The states at the Fermi level are averaged over about 0.1 eV.", "A label such as Ag1 counts that element's sites, in the structure's order.", "The formation energy is relative to fcc Ag, tetragonal In and grey Sn.", "Our list of phases has no other structure of this formula, so none was compared.", "r²SCAN puts grey tin, the reference for Sn, about 0.1 eV per atom too far below white tin, the metal (against the real difference in Mehl et al., arXiv:2010.07168). So a metal's formation energy can be about 0.1 eV too high for each Sn atom, as our fit to measured intermetallics also finds, with a wide scatter. That changes its energy above the hull only where elemental Sn is a competing phase."], "values": {"formation_energy_eV_per_atom": -0.008, "energy_above_hull_meV_per_atom": 33, "cohesive_energy_eV_per_atom": 2.83, "band_gap_eV": 0.0, "states_at_fermi_level_per_eV_per_atom": 0.26, "unenhanced_sommerfeld_coefficient_mJ_per_K2_per_mol_of_atoms": 0.62, "density_g_per_cm3": 9.78, "volume_Å3_per_atom": 18.7, "magnetic_order": "none", "formation_energy_with_spin_orbit_eV_per_atom": -0.008, "band_gap_with_spin_orbit_eV": 0.0, "states_at_fermi_level_with_spin_orbit_per_eV_per_atom": 0.27, "dimensions_of_bonding": 3, "is_polar": false, "nearest_neighbours_Å": {"Ag–In": 2.87, "Ag–Ag": 2.91, "Ag–Sn": 2.93}, "neighbours": {"Ag1": "8 Ag at 2.92 to 3.01 Å, 1 Sn at 2.95 Å and 3 In (2 at 2.95 and 1 at 3.09 Å) [cuboctahedron]", "Ag2": "3 In (1 at 2.91 and 2 at 2.95 Å), 1 Sn at 2.93 Å and 8 Ag (1 at 2.96, 1 at 2.97 and 6 at 2.99 Å) [cuboctahedron]", "Ag3": "7 Ag (2 at 2.96, 2 at 2.99 and 3 at 3.01 Å), 3 In (1 at 2.96 and 2 at 2.98 Å) and 2 Sn at 3.01 Å [cuboctahedron]", "Ag4": "1 In at 2.87 Å, 9 Ag at 2.91 to 3.01 Å and 2 Sn at 3.00 Å [cuboctahedron]", "In": "10 Ag at 2.87 to 3.09 Å and 2 In at 3.17 Å [cuboctahedron]", "Sn": "12 Ag at 2.93 to 3.01 Å [cuboctahedron]"}, "lowest_mixture_of_other_formulas": [{"formula": "Ag5In", "space_group": "C2/m", "share_of_atoms": 0.545, "formation_energy_eV_per_atom": -0.04, "structure_is_from": "Alexandria"}, {"formula": "Ag3In", "space_group": "Pmmn", "share_of_atoms": 0.364, "formation_energy_eV_per_atom": -0.054, "structure_is_by_analogy": true}, {"formula": "Sn", "share_of_atoms": 0.091}], "energy_above_that_mixture_meV_per_atom": 33}, "structure": {"cell": {"a": 15.023, "b": 4.277, "c": 6.672, "beta": 106.3}, "sites": [["Ag", "4i", 0.0895, 0, 0.454], ["Ag", "4i", 0.1805, 0, 0.9115], ["Ag", "4i", 0.3606, 0, 0.8134], ["Ag", "4i", 0.4572, 0, 0.2752], ["In", "4i", 0.2787, 0, 0.3541], ["Sn", "2a", 0, 0, 0]], "relaxed_in": "r²SCAN", "before_relaxation": {"source": "a calculated one from the Alexandria database", "space_group": "C2/m", "cell": {"a": 15.234, "b": 4.321, "c": 6.722, "beta": 105.93}, "sites": [["Ag", "4i", 0.0899, 0, 0.4539], ["Ag", "4i", 0.1803, 0, 0.9115], ["Ag", "4i", 0.3612, 0, 0.8137], ["Ag", "4i", 0.457, 0, 0.2759], ["In", "4i", 0.278, 0, 0.3535], ["Sn", "2a", 0, 0, 0]]}}, "notes_on_the_results": {"notes": ["The relaxed crystal is itself among the listed phases, one from Alexandria.", "No lower state came from starting with parallel spins."]}, "run_times": {"relaxation_and_ground_state": ["The learned potential PET-MAD, first guess at the structure, which DFT may not use (11 atoms): 11 s on 4 vCPUs (AMD EPYC).", "r²SCAN single point (11 atoms, 48 k-points, spin-polarised): 12 s on 16 vCPUs (Intel Xeon).", "r²SCAN single point, 4 runs (11 atoms): from 18 s (160 k-points, spin-polarised, light settings) to 60 s (450 k-points) on 4 vCPUs, summing to 2.4 min.", "r²SCAN relaxation (11 atoms, 200 k-points, 5 steps): 22 s on 4 vCPUs (AMD EPYC 9R45).", "r²SCAN relaxation (11 atoms, 450 k-points, 5 steps): 42 s on 16 vCPUs (Intel Xeon).", "r²SCAN single point with band energies (11 atoms, 225 k-points, bands at 296 k-points): 41 s on 16 vCPUs (Intel Xeon).", "r²SCAN single point with density of states (11 atoms, 135 k-points, 1,080-point k-mesh for the density of states): 3 s on one H100 GPU.", "r²SCAN+SOC single point with density of states (11 atoms, 135 k-points, 1,080-point k-mesh for the density of states): 2.0 min on 16 vCPUs (Intel Xeon).", "Together these used 70 vCPU-minutes and 3 s of an H100."]}}